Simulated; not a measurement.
{"formula": "Ce3PrNd2N6", "space_group": "C2/m", "property": "magnetic ground state among collinear orders", "method": {"name": "r²SCAN", "program": "our DFT code", "known_error": "On compounds of Ce, Yb and the actinides in our tests, it told rightly whether a magnet has a net moment or is an antiferromagnet in 29 of 41, and gave moments to 30 of 43 that have no magnetic order. Its competing phases and elements may have used any of our builds. Put on one zero, their energies agreed within 0.13 meV per atom in nine of ten, but about one magnetic run in fifty ended in another state."}, "notes": ["The moments are spins alone, and a site's is that within a sphere whose radius is about 0.4 of its atom's shortest bond.", "A label such as Ce1 counts that element's sites, in the structure's order.", "Pr and Nd are calculated as trivalent, with their 4f electrons held in the core, so those moments and levels are left out. Their PAW files are pslibrary's, regenerated with an added f projector that was set by agreement with VASP.", "r²SCAN leaves the 4f electron of trivalent Ce at the Fermi level, which can make an insulator a metal. A partly filled 4f shell has several states in r²SCAN, and a calculation can end in one that is up to 0.1 eV per atom above the lowest.", "r²SCAN can give a metal moments that are too large, or that the real one lacks, and can choose the wrong order.", "The moment on Ce is the spin alone, without the orbital moment, which opposes the spin and is usually larger."], "caution": "Some of these results are doubtful; see the notes after them.", "values": {"magnetic_order_without_the_4f_moments_of_Pr_and_Nd": "antiferromagnetic", "kind_of_order_is_decided_in_this_method": true, "net_moment_without_the_4f_moments_of_Pr_and_Nd_μB_per_formula_unit": 0.0, "site_moments_without_the_4f_moments_of_Pr_and_Nd_μB": {"Ce1": [0.44, -0.44], "Ce2": [0.44, -0.44]}, "list_of_orders": [{"order": "the ground state's order (spins opposed in none of the Ce1–Ce2 pairs at 3.61 Å, none of the Ce2–Ce2 pairs at 3.61 Å and 1/4 of the Ce1–Ce1 pairs at 6.26 Å)", "energy_meV_per_magnetic_atom": -2.2}, {"order": "parallel spins", "energy_meV_per_magnetic_atom": 0}, {"order": "spins opposed in 1/3 of the Ce1–Ce2 pairs at 3.61 Å, 1/3 of the Ce2–Ce2 pairs at 3.61 Å and half of the Ce1–Ce1 pairs at 6.26 Å", "energy_meV_per_magnetic_atom": 8.6}]}, "structure": {"cell": {"a": 6.259, "b": 10.84, "c": 6.266, "beta": 109.43}, "sites": [["Ce", "2a", 0, 0, 0], ["Ce", "4g", 0, 0.3331, 0], ["Pr", "2d", 0, 0.5, 0.5], ["Nd", "4h", 0, 0.1666, 0.5], ["N", "4i", 0.2518, 0, 0.7631], ["N", "8j", 0.2443, 0.1679, 0.2366]], "relaxed_in": "r²SCAN", "starting_structure": "a calculated one from the Alexandria database"}, "ground_state": {"method": "r²SCAN", "program": "our DFT code", "energy_above_hull_meV_per_atom": 0}, "notes_on_the_results": {"notes": ["By their coarse meshes of k-points, the list's energies can be several meV off.", "Spins are parallel out to 3.61 Å, and opposed in 1/4 of the Ce1–Ce1 pairs at 6.26 Å and in 2/5 of the Ce2–Ce2 pairs at 6.26 Å. The spins form alternating (001) layers, 5.9 Å apart.", "This is the lowest state found from 16 collinear starts. The list's distances and energies, per Ce, are from rougher runs with fewer k-points, on the structure relaxed from parallel spins. With the full k-points, and relaxed only where that promised a gain, this state lies 4.5 meV per Ce below parallel spins. Relaxing this order promised next to no gain, so its structure is the one to which the parallel start relaxed. The list leaves out further states, from +9.3 up."]}}